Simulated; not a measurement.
{"formula": "BaWF7", "space_group": "P2_1/c", "property": "magnetic ground state among collinear orders", "method": {"name": "r²SCAN+U (U = 3 eV on W)", "program": "dft", "known_error": "On oxides and halides with a U in our tests, it told rightly whether a magnet has a net moment or is an antiferromagnet in 158 of 184, missed measured ordered moments by 0.3 μB on average, and gave an order to 10 of 11 that really have none. Its competing phases and elements may have used any of our builds. Put on one zero, their energies agreed within 0.13 meV per atom in nine of ten, but about one magnetic run in fifty ended in another state."}, "notes": ["The moments are spins alone, and a site's is that within a sphere whose radius is about 0.4 of its atom's shortest bond. That holds only a third to three quarters of a 4d or 5d ion's spin.", "A label such as F4 counts that element's sites, in the structure's order.", "The values with spin–orbit coupling rest on a further run, with no atom moved and the spins started along c. All the others leave it out.", "The gap in r²SCAN+U may be too narrow, but a U on Mo or W can also open a gap in a crystal that is really a metal.", "The magnetic orders were compared without spin–orbit coupling, which is strong on W, and can change which is lowest.", "A U can give moments to a compound with one d electron that really has none, as it does the metal SrVO₃, and VO₂, whose ions really pair."], "caution": "Some of these results are doubtful; see the notes after them.", "structure": {"cell": {"a": 5.453, "b": 9.917, "c": 10.248, "beta": 92.09}, "sites": [["Ba", "4e", 0.1938, 0.1718, 0.0079], ["W", "4e", 0.3316, 0.6034, 0.1854], ["F", "4e", 0.0535, 0.6953, 0.2434], ["F", "4e", 0.1084, 0.539, 0.6196], ["F", "4e", 0.179, 0.0566, 0.6248], ["F", "4e", 0.2686, 0.6976, 0.0225], ["F", "4e", 0.3802, 0.0328, 0.378], ["F", "4e", 0.3881, 0.541, 0.3627], ["F", "4e", 0.4679, 0.2447, 0.7612]], "relaxed_in": "r²SCAN+U (U = 3 eV on W)", "starting_structure": "a calculated one from the Materials Project"}, "values": {"magnetic_order": "ferromagnetic", "kind_of_order_is_decided_in_this_method": false, "net_moment_μB_per_formula_unit": 1.0, "magnetisation_T": 0.084, "site_moments_μB": {"W": 0.43, "F4": 0.03, "F6": 0.03}, "with_spin_orbit": {"sizes_of_spin_moments_μB": {"W": 0.42}, "net_spin_moment_μB_per_formula_unit": 0.97}, "without_it_on_the_same_k_points": {"sizes_of_spin_moments_μB": {"W": 0.43}, "net_spin_moment_μB_per_formula_unit": 1.0}}, "ground_state": {"method": "r²SCAN+U", "program": "dft", "energy_above_hull_meV_per_atom": 89}, "notes_on_the_results": {"notes": ["The lowest orders that were compared lie within 1 meV per magnetic atom of each other, so in this method the crystal would order only below about 10 K, if at all, unless other pairs of spins couple more strongly.", "The crystal lies 89 meV per atom above another structure of this formula, one built by analogy with a form of SrTaF₇, in space group P2_1/m.", "The magnetic order is undecided, since the lowest states are too close to rank with confidence. One of them has opposed spins and no net moment, and the values are for another.", "This is the lowest state found from 14 collinear starts. With the full k-points, and relaxed only where that promised a gain, the best other state, in which the share of W–W pairs that are opposed is none at 4.75 Å, all at 5.43 Å and none at 5.45 Å, lies within 0.1 meV per W of it.", "The electrons with a U may settle in several states, and this is the lowest that a search found in this cell."]}}